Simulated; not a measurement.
{"series": "on Si(100)-(2×1), with one H on each dimer atom: PL₃ binds at Si–H and loses L as HL", "what_changes": "the ligand L", "about": "These values are gathered from the members' own records, and the series may have further members that aren't given here. A pair of members is compared in the methods that have both. The methods disagree on it if two put it in opposite orders, each by more than any stated margin, and it's otherwise too close to tell if one is within that margin. Signs are counted likewise. A percentage is null where the mean size is within the margin. Agreement between methods doesn't show that they're right.", "quantities": [{"quantity": "the barrier from the lowest earlier minimum on the surface to the saddle, in eV", "methods_and_checks": ["Plane-wave PAW DFT on slabs in VASP 6.6.1, with no zero-point terms. A learned potential proposed the structures, r²SCAN+rVV10 converged them, and any other method is a single point on those. This sort of step hasn't been checked against measurements. Where 17 of our saddles' energies from the gas were set against experiments, mostly for small molecules on silicon and metals, r²SCAN+rVV10 was off by 0.38 eV on average (70% of their mean size), and too low in 16. On the same structures the error was 0.30 eV (55%) in rev-vdW-DF2, 0.28 eV (51%) in RPBE. These checks, and any counts of repeated searches, are from calculations in our DFT code, another code. On our DFT code's structures for 81 cases, VASP's barriers and energies differed from that code's by a mean 0.016 eV in r²SCAN+rVV10 (1.4% of their mean size), by 0.009 eV or less in HSE06-D3(BJ) and RPBE (under 1%), and by 0.031 eV in rev-vdW-DF2 (3%). In the 38 quickest of 64 cases that were repeated whole, r²SCAN+rVV10's values differed by a median 0.013 eV (1%). But three of those searches ended with another path or site, and had values up to fourfold, or 1.5 eV, apart. RPBE has no dispersion term, so can put a state that dispersion binds, as it does a large adsorbed molecule, far too high. The methods' agreement is therefore also counted without it. A value “on a cluster” is a hybrid's on the slab, corrected to the named method on a cluster that is cut from it, and so isn't independent of that hybrid's."], "members": [{"member": "Cl", "note": "Its own record lists a doubt.", "r²SCAN+rVV10": 1.87, "CCSD(T) on a cluster": 2.31, "HSE06-D3(BJ)": 1.97, "rev-vdW-DF2": 1.62, "RPBE": 1.96, "ωB97M-V on a cluster": 2.39}, {"member": "NMe₂", "r²SCAN+rVV10": 1.12, "HSE06-D3(BJ)": 1.18, "rev-vdW-DF2": 0.96, "RPBE": 1.37, "ωB97M-V on a cluster": 1.45}], "agreement": {"margin": 0.03, "all methods but CCSD(T) on a cluster and RPBE and ωB97M-V on a cluster": {"on_each_member's_sign": {"agree": 2, "disagree": 0}, "on_each_pair's_order": {"agree": 1, "disagree": 0}}, "all methods": {"on_each_member's_sign": {"agree": 2, "disagree": 0}, "on_each_pair's_order": {"agree": 1, "disagree": 0}}, "HSE06-D3(BJ) against r²SCAN+rVV10": {"on_each_member's_sign": {"agree": 2, "disagree": 0}, "on_each_pair's_order": {"agree": 1, "disagree": 0}, "mean_difference": 0.08, "mean_absolute_difference_as_percent_of_the_mean_size": 5.4, "mean_absolute_difference_in_changes_between_members_as_percent_of_their_mean_size": 5.3}, "rev-vdW-DF2 against r²SCAN+rVV10": {"on_each_member's_sign": {"agree": 2, "disagree": 0}, "on_each_pair's_order": {"agree": 1, "disagree": 0}, "mean_difference": -0.205, "mean_absolute_difference_as_percent_of_the_mean_size": 13.7, "mean_absolute_difference_in_changes_between_members_as_percent_of_their_mean_size": 12.0}, "RPBE against r²SCAN+rVV10": {"on_each_member's_sign": {"agree": 2, "disagree": 0}, "on_each_pair's_order": {"agree": 1, "disagree": 0}, "mean_difference": 0.17, "mean_absolute_difference_as_percent_of_the_mean_size": 11.4, "mean_absolute_difference_in_changes_between_members_as_percent_of_their_mean_size": 21.3}, "ωB97M-V on a cluster against r²SCAN+rVV10": {"on_each_member's_sign": {"agree": 2, "disagree": 0}, "on_each_pair's_order": {"agree": 1, "disagree": 0}, "mean_difference": 0.425, "mean_absolute_difference_as_percent_of_the_mean_size": 28.4, "mean_absolute_difference_in_changes_between_members_as_percent_of_their_mean_size": 25.3}}}, {"quantity": "the largest rise on the whole way from the reactants to the products, any desorption included, in eV", "methods_and_checks": ["Plane-wave PAW DFT on slabs in VASP 6.6.1, with no zero-point terms. A learned potential proposed the structures, r²SCAN+rVV10 converged them, and any other method is a single point on those. This sort of step hasn't been checked against measurements. Where 17 of our saddles' energies from the gas were set against experiments, mostly for small molecules on silicon and metals, r²SCAN+rVV10 was off by 0.38 eV on average (70% of their mean size), and too low in 16. On the same structures the error was 0.30 eV (55%) in rev-vdW-DF2, 0.28 eV (51%) in RPBE. These checks, and any counts of repeated searches, are from calculations in our DFT code, another code. On our DFT code's structures for 81 cases, VASP's barriers and energies differed from that code's by a mean 0.016 eV in r²SCAN+rVV10 (1.4% of their mean size), by 0.009 eV or less in HSE06-D3(BJ) and RPBE (under 1%), and by 0.031 eV in rev-vdW-DF2 (3%). In the 38 quickest of 64 cases that were repeated whole, r²SCAN+rVV10's values differed by a median 0.013 eV (1%). But three of those searches ended with another path or site, and had values up to fourfold, or 1.5 eV, apart. RPBE has no dispersion term, so can put a state that dispersion binds, as it does a large adsorbed molecule, far too high. The methods' agreement is therefore also counted without it. A value “on a cluster” is a hybrid's on the slab, corrected to the named method on a cluster that is cut from it, and so isn't independent of that hybrid's."], "members": [{"member": "Cl", "note": "Its own record lists a doubt.", "r²SCAN+rVV10": 1.87, "CCSD(T) on a cluster": 2.31, "HSE06-D3(BJ)": 1.97, "rev-vdW-DF2": 1.62, "RPBE": 2.17, "ωB97M-V on a cluster": 2.39}, {"member": "NMe₂", "r²SCAN+rVV10": 1.12, "HSE06-D3(BJ)": 1.18, "rev-vdW-DF2": 0.96, "RPBE": 1.69, "ωB97M-V on a cluster": 1.45}], "agreement": {"margin": 0.03, "all methods but CCSD(T) on a cluster and RPBE and ωB97M-V on a cluster": {"on_each_member's_sign": {"agree": 2, "disagree": 0}, "on_each_pair's_order": {"agree": 1, "disagree": 0}}, "all methods": {"on_each_member's_sign": {"agree": 2, "disagree": 0}, "on_each_pair's_order": {"agree": 1, "disagree": 0}}, "HSE06-D3(BJ) against r²SCAN+rVV10": {"on_each_member's_sign": {"agree": 2, "disagree": 0}, "on_each_pair's_order": {"agree": 1, "disagree": 0}, "mean_difference": 0.08, "mean_absolute_difference_as_percent_of_the_mean_size": 5.4, "mean_absolute_difference_in_changes_between_members_as_percent_of_their_mean_size": 5.3}, "rev-vdW-DF2 against r²SCAN+rVV10": {"on_each_member's_sign": {"agree": 2, "disagree": 0}, "on_each_pair's_order": {"agree": 1, "disagree": 0}, "mean_difference": -0.205, "mean_absolute_difference_as_percent_of_the_mean_size": 13.7, "mean_absolute_difference_in_changes_between_members_as_percent_of_their_mean_size": 12.0}, "RPBE against r²SCAN+rVV10": {"on_each_member's_sign": {"agree": 2, "disagree": 0}, "on_each_pair's_order": {"agree": 1, "disagree": 0}, "mean_difference": 0.435, "mean_absolute_difference_as_percent_of_the_mean_size": 29.1, "mean_absolute_difference_in_changes_between_members_as_percent_of_their_mean_size": 36.0}, "ωB97M-V on a cluster against r²SCAN+rVV10": {"on_each_member's_sign": {"agree": 2, "disagree": 0}, "on_each_pair's_order": {"agree": 1, "disagree": 0}, "mean_difference": 0.425, "mean_absolute_difference_as_percent_of_the_mean_size": 28.4, "mean_absolute_difference_in_changes_between_members_as_percent_of_their_mean_size": 25.3}}}, {"quantity": "the saddle's energy from the gas, in eV", "methods_and_checks": ["Plane-wave PAW DFT on slabs in VASP 6.6.1, with no zero-point terms. A learned potential proposed the structures, r²SCAN+rVV10 converged them, and any other method is a single point on those. This sort of step hasn't been checked against measurements. Where 17 of our saddles' energies from the gas were set against experiments, mostly for small molecules on silicon and metals, r²SCAN+rVV10 was off by 0.38 eV on average (70% of their mean size), and too low in 16. On the same structures the error was 0.30 eV (55%) in rev-vdW-DF2, 0.28 eV (51%) in RPBE. These checks, and any counts of repeated searches, are from calculations in our DFT code, another code. On our DFT code's structures for 81 cases, VASP's barriers and energies differed from that code's by a mean 0.016 eV in r²SCAN+rVV10 (1.4% of their mean size), by 0.009 eV or less in HSE06-D3(BJ) and RPBE (under 1%), and by 0.031 eV in rev-vdW-DF2 (3%). In the 38 quickest of 64 cases that were repeated whole, r²SCAN+rVV10's values differed by a median 0.013 eV (1%). But three of those searches ended with another path or site, and had values up to fourfold, or 1.5 eV, apart. RPBE has no dispersion term, so can put a state that dispersion binds, as it does a large adsorbed molecule, far too high. The methods' agreement is therefore also counted without it. A value “on a cluster” is a hybrid's on the slab, corrected to the named method on a cluster that is cut from it, and so isn't independent of that hybrid's."], "members": [{"member": "Cl", "note": "Its own record lists a doubt.", "r²SCAN+rVV10": 1.54, "CCSD(T) on a cluster": 1.92, "HSE06-D3(BJ)": 1.53, "rev-vdW-DF2": 1.3, "RPBE": 2.17, "ωB97M-V on a cluster": 1.98}, {"member": "NMe₂", "r²SCAN+rVV10": 0.61, "HSE06-D3(BJ)": 0.58, "rev-vdW-DF2": 0.43, "RPBE": 1.69, "ωB97M-V on a cluster": 0.88}], "agreement": {"margin": 0.03, "all methods but CCSD(T) on a cluster and RPBE and ωB97M-V on a cluster": {"on_each_member's_sign": {"agree": 2, "disagree": 0}, "on_each_pair's_order": {"agree": 1, "disagree": 0}}, "all methods": {"on_each_member's_sign": {"agree": 2, "disagree": 0}, "on_each_pair's_order": {"agree": 1, "disagree": 0}}, "HSE06-D3(BJ) against r²SCAN+rVV10": {"on_each_member's_sign": {"agree": 2, "disagree": 0}, "on_each_pair's_order": {"agree": 1, "disagree": 0}, "mean_difference": -0.02, "mean_absolute_difference_as_percent_of_the_mean_size": 1.9, "mean_absolute_difference_in_changes_between_members_as_percent_of_their_mean_size": 2.2}, "rev-vdW-DF2 against r²SCAN+rVV10": {"on_each_member's_sign": {"agree": 2, "disagree": 0}, "on_each_pair's_order": {"agree": 1, "disagree": 0}, "mean_difference": -0.21, "mean_absolute_difference_as_percent_of_the_mean_size": 19.5, "mean_absolute_difference_in_changes_between_members_as_percent_of_their_mean_size": 6.5}, "RPBE against r²SCAN+rVV10": {"on_each_member's_sign": {"agree": 2, "disagree": 0}, "on_each_pair's_order": {"agree": 1, "disagree": 0}, "mean_difference": 0.855, "mean_absolute_difference_as_percent_of_the_mean_size": 79.5, "mean_absolute_difference_in_changes_between_members_as_percent_of_their_mean_size": 48.4}, "ωB97M-V on a cluster against r²SCAN+rVV10": {"on_each_member's_sign": {"agree": 2, "disagree": 0}, "on_each_pair's_order": {"agree": 1, "disagree": 0}, "mean_difference": 0.355, "mean_absolute_difference_as_percent_of_the_mean_size": 33.0, "mean_absolute_difference_in_changes_between_members_as_percent_of_their_mean_size": 18.3}}}, {"quantity": "the adsorption energy, in eV", "methods_and_checks": ["Plane-wave PAW DFT on slabs in VASP 6.6.1, with no zero-point terms. A learned potential proposed the structures, r²SCAN+rVV10 converged them, and any other method is a single point on those. This sort of step hasn't been checked against measurements. Where 17 of our saddles' energies from the gas were set against experiments, mostly for small molecules on silicon and metals, r²SCAN+rVV10 was off by 0.38 eV on average (70% of their mean size), and too low in 16. On the same structures the error was 0.30 eV (55%) in rev-vdW-DF2, 0.28 eV (51%) in RPBE. These checks, and any counts of repeated searches, are from calculations in our DFT code, another code. On our DFT code's structures for 81 cases, VASP's barriers and energies differed from that code's by a mean 0.016 eV in r²SCAN+rVV10 (1.4% of their mean size), by 0.009 eV or less in HSE06-D3(BJ) and RPBE (under 1%), and by 0.031 eV in rev-vdW-DF2 (3%). In the 38 quickest of 64 cases that were repeated whole, r²SCAN+rVV10's values differed by a median 0.013 eV (1%). But three of those searches ended with another path or site, and had values up to fourfold, or 1.5 eV, apart. RPBE has no dispersion term, so can put a state that dispersion binds, as it does a large adsorbed molecule, far too high. The methods' agreement is therefore also counted without it. A value “on a cluster” is a hybrid's on the slab, corrected to the named method on a cluster that is cut from it, and so isn't independent of that hybrid's."], "members": [{"member": "Cl", "note": "Its own record lists a doubt.", "r²SCAN+rVV10": -0.33, "CCSD(T) on a cluster": -0.39, "HSE06-D3(BJ)": -0.44, "rev-vdW-DF2": -0.33, "RPBE": 0.21, "ωB97M-V on a cluster": -0.4}, {"member": "NMe₂", "r²SCAN+rVV10": -0.51, "HSE06-D3(BJ)": -0.6, "rev-vdW-DF2": -0.53, "RPBE": 0.32, "ωB97M-V on a cluster": -0.57}], "agreement": {"margin": 0.03, "all methods but CCSD(T) on a cluster and RPBE and ωB97M-V on a cluster": {"on_each_member's_sign": {"agree": 2, "disagree": 0}, "on_each_pair's_order": {"agree": 1, "disagree": 0}}, "all methods": {"on_each_member's_sign": {"agree": 0, "disagree": 2}, "on_each_pair's_order": {"agree": 0, "disagree": 1}}, "HSE06-D3(BJ) against r²SCAN+rVV10": {"on_each_member's_sign": {"agree": 2, "disagree": 0}, "on_each_pair's_order": {"agree": 1, "disagree": 0}, "mean_difference": -0.1, "mean_absolute_difference_as_percent_of_the_mean_size": 23.8, "mean_absolute_difference_in_changes_between_members_as_percent_of_their_mean_size": 11.1}, "rev-vdW-DF2 against r²SCAN+rVV10": {"on_each_member's_sign": {"agree": 2, "disagree": 0}, "on_each_pair's_order": {"agree": 1, "disagree": 0}, "mean_difference": -0.01, "mean_absolute_difference_as_percent_of_the_mean_size": 2.4, "mean_absolute_difference_in_changes_between_members_as_percent_of_their_mean_size": 11.1}, "RPBE against r²SCAN+rVV10": {"on_each_member's_sign": {"agree": 0, "disagree": 2}, "on_each_pair's_order": {"agree": 0, "disagree": 1}, "mean_difference": 0.685, "mean_absolute_difference_as_percent_of_the_mean_size": 163.1, "mean_absolute_difference_in_changes_between_members_as_percent_of_their_mean_size": 161.1}, "ωB97M-V on a cluster against r²SCAN+rVV10": {"on_each_member's_sign": {"agree": 2, "disagree": 0}, "on_each_pair's_order": {"agree": 1, "disagree": 0}, "mean_difference": -0.065, "mean_absolute_difference_as_percent_of_the_mean_size": 15.5, "mean_absolute_difference_in_changes_between_members_as_percent_of_their_mean_size": 5.6}}}, {"quantity": "the reaction energy, in eV", "methods_and_checks": ["Plane-wave PAW DFT on slabs in VASP 6.6.1, with no zero-point terms. A learned potential proposed the structures, r²SCAN+rVV10 converged them, and any other method is a single point on those. This sort of step hasn't been checked against measurements. Where 17 of our saddles' energies from the gas were set against experiments, mostly for small molecules on silicon and metals, r²SCAN+rVV10 was off by 0.38 eV on average (70% of their mean size), and too low in 16. On the same structures the error was 0.30 eV (55%) in rev-vdW-DF2, 0.28 eV (51%) in RPBE. These checks, and any counts of repeated searches, are from calculations in our DFT code, another code. On our DFT code's structures for 81 cases, VASP's barriers and energies differed from that code's by a mean 0.016 eV in r²SCAN+rVV10 (1.4% of their mean size), by 0.009 eV or less in HSE06-D3(BJ) and RPBE (under 1%), and by 0.031 eV in rev-vdW-DF2 (3%). In the 38 quickest of 64 cases that were repeated whole, r²SCAN+rVV10's values differed by a median 0.013 eV (1%). But three of those searches ended with another path or site, and had values up to fourfold, or 1.5 eV, apart. RPBE has no dispersion term, so can put a state that dispersion binds, as it does a large adsorbed molecule, far too high. The methods' agreement is therefore also counted without it. A value “on a cluster” is a hybrid's on the slab, corrected to the named method on a cluster that is cut from it, and so isn't independent of that hybrid's."], "members": [{"member": "Cl", "note": "Its own record lists a doubt.", "r²SCAN+rVV10": -0.14, "CCSD(T) on a cluster": -0.33, "HSE06-D3(BJ)": -0.36, "rev-vdW-DF2": -0.16, "RPBE": 0.3, "ωB97M-V on a cluster": -0.25}, {"member": "NMe₂", "r²SCAN+rVV10": -0.43, "HSE06-D3(BJ)": -0.69, "rev-vdW-DF2": -0.49, "RPBE": 0.02}], "agreement": {"margin": 0.03, "all methods but CCSD(T) on a cluster and RPBE and ωB97M-V on a cluster": {"on_each_member's_sign": {"agree": 2, "disagree": 0}, "on_each_pair's_order": {"agree": 1, "disagree": 0}}, "all methods": {"on_each_member's_sign": {"agree": 0, "disagree": 1, "too_close_to_tell": 1}, "on_each_pair's_order": {"agree": 1, "disagree": 0}}, "HSE06-D3(BJ) against r²SCAN+rVV10": {"on_each_member's_sign": {"agree": 2, "disagree": 0}, "on_each_pair's_order": {"agree": 1, "disagree": 0}, "mean_difference": -0.24, "mean_absolute_difference_as_percent_of_the_mean_size": 84.2, "mean_absolute_difference_in_changes_between_members_as_percent_of_their_mean_size": 13.8}, "rev-vdW-DF2 against r²SCAN+rVV10": {"on_each_member's_sign": {"agree": 2, "disagree": 0}, "on_each_pair's_order": {"agree": 1, "disagree": 0}, "mean_difference": -0.04, "mean_absolute_difference_as_percent_of_the_mean_size": 14.0, "mean_absolute_difference_in_changes_between_members_as_percent_of_their_mean_size": 13.8}, "RPBE against r²SCAN+rVV10": {"on_each_member's_sign": {"agree": 0, "disagree": 1, "too_close_to_tell": 1}, "on_each_pair's_order": {"agree": 1, "disagree": 0}, "mean_difference": 0.445, "mean_absolute_difference_as_percent_of_the_mean_size": 156.1, "mean_absolute_difference_in_changes_between_members_as_percent_of_their_mean_size": 3.4}}}]}